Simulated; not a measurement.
{"fragment": "CNH", "formula": "CHN", "face": "β-Mo₂N(001)", "about": "Part of a network of reactions for the thermal atomic layer deposition of Mo2N on itself. The slab was cut from the crystal at rev-vdW-DF2's lattice (a = 4.244, c = 7.987 Å), and is 10.3 Å thick, with its lowest 67% of atoms held and Mo and N outermost. In rev-vdW-DF2 it had the lowest surface energy of 12 endings with the film's own formula, of 8 low-index faces that aren't polar, each in its smallest cell. In rev-vdW-DF2's tests of this slab with Cl, CO and an adatom, a finer k-mesh than the energies' moved an energy of adsorption by up to 0.03 eV (1.3%), a wider cell (where the site was the same) by 0.01 eV (0.4%), and more held layers by 0.01 eV (0.6%), where the percentages are of those energies' mean size. In rev-vdW-DF2 3.5% of the bulk crystal's phonon modes are imaginary, down to 125i cm⁻¹, so it may distort, though this slab didn't. By that functional's static energies this ending would take up more N wherever the film is stable, so a lone fragment here binds to a face that would probably be partly covered. Vibrations are taken on a rigid slab, so by the reduced mass the stretch of a bond to one of its N, other than H's, can be a quarter or more too low. The film is taken to be this form of the crystal, though it may grow in another, or be amorphous.", "method": "Plane-wave PAW DFT. rev-vdW-DF2 made the structures and vibrations, from starts that learned potentials proposed, and r²SCAN+rVV10, optB88-vdW and RPBE are single points on those structures. optB88-vdW is close kin to rev-vdW-DF2, so their agreement shows little, and RPBE has no dispersion, so it binds large fragments too weakly. A star marks what is adsorbed. Each fragment is alone in its cell on a clean face, where a film that grows is crowded and rough. Energies are electronic, with no zero-point energy unless they say so. The slab is Mo72N36, with its lowest 72 atoms held, in a cell of 1.08 nm² by 25 Å, with a dipole correction. Its k-mesh is 2×2 shifted for structures and 3×3 shifted for energies, which are extrapolated from a Gaussian smearing of 0.2 eV. Each energy had a search for lower electronic states. rev-vdW-DF2's also tested for a magnet, and the other methods have spin only where it found one. Free molecules and solids were relaxed in rev-vdW-DF2 too, in cells and meshes of their own, and each method has one cutoff for them and the slab. Atoms count as bonded within 1.22 times the sum of their covalent radii plus 0.1 Å, and hollows of different stacking aren't told apart. Wavenumbers are with the slab held still, so by the reduced mass the stretch of a bond to one of its atoms is too low, by up to about half where that atom is much the lighter.", "search": "The learned potential PET-MAD relaxed 40 starts, which were made by docking it at random sites. It then tried 16 changes to the lowest. Another learned potential relaxed 96 more starts. DFT relaxed 3 of the proposed structures.", "known_errors": ["Against 9 binding energies of H, O and small molecules on Ru, Rh and Ir, derived from measurements, the mean absolute error was 0.33 eV (29% of the mean size) in rev-vdW-DF2, 0.49 (43%) in r²SCAN+rVV10, 0.33 (29%) in optB88-vdW and 0.29 (25%) in RPBE. In rev-vdW-DF2, all of them were too strong. RPBE's error is mostly that of NH₃ and two alkanes, which it binds too weakly or not at all. In rev-vdW-DF2, 7 differences between them of over 0.2 eV (0.61 on average) were 25% off, and 100% had the right sign. So rev-vdW-DF2 missed our pass mark (0.2 eV and 25%, with differences under 50% off and 85% right in sign). Trends between faces are barely tested. No measured case had a halogen, a precursor or a large ligand, or was on Mo or a compound.", "A random 75 early fragments were searched again, about three times as hard and from another seed. In rev-vdW-DF2 that found a state over 0.1 eV lower (3% of a mean formation energy) in 6 of them, by at most 0.8 eV. The larger ones among them had had about 50 to 65 starts on PET-MAD, where later ones have 112."], "formation_energy_eV": {"reaction": "CH4(g) + NH3(g) → CNH* + 3 H2(g)", "rev-vdW-DF2": 0.85, "r²SCAN+rVV10": 1.09, "optB88-vdW": 0.9, "RPBE": 1.72, "range": "0.87 eV, 76% of their mean size (0.24 eV without RPBE)", "signs": "agree"}, "in_rev-vdW-DF2": {"bonded": "C to 4 Mo; N to 2 Mo", "bonds_to_the_slab_Å": {"C1–Mo(s)": [2.14, 2.18, 2.24, 2.25], "N2–Mo(s)": [2.22, 2.26]}, "own_bonds_Å": {"C1–N2": 1.37, "N2–H3": 1.02}, "bader_charge_e": -1.17, "bader_charges_e": {"C1": -0.37, "N2": -1.18, "H3": 0.39}, "work_function_eV": {"clean": 4.15, "with_it": 3.96}, "d_band_centre_of_the_bonded_atoms_when_clean_eV": -0.3, "largest_move_of_a_slab_atom_Å": 0.19, "wavenumbers_cm-1": "271 307 341 360 464 598 962 1202 3339", "structure_Å": "C1 0.00 0.00 0.66; N2 -1.08 0.03 1.49; H3 -0.99 -0.01 2.51; Mo(s) -1.56 -1.36 -0.23; Mo(s) 1.37 1.43 -0.25; Mo(s) -1.53 1.40 -0.19; Mo(s) 1.34 -1.39 -0.26"}, "doubts": ["Some of these results are doubtful; see the notes after them."], "notes_on_the_results": {"doubts": ["It had the program's warning on its electronic state: density in vacuum."]}, "run_times": ["a search for a fragment's poses with the learned potential PET-MAD (111 atoms): 475 s on 16 vCPUs (Intel Xeon).", "relaxations with a learned potential, and not DFT (111 atoms): 6 s on one shared H100.", "rev-vdW-DF2 relaxation of a slab, 4 runs (108 to 111 atoms): 56 to 131 s each on 16 vCPUs (AMD EPYC).", "rev-vdW-DF2 single point on a slab, with a search for lower electronic states, 3 runs (108 to 111 atoms): 35 to 521 s each on 16 vCPUs (AMD EPYC, Intel Xeon).", "r²SCAN+rVV10 single point on a slab, with a search for lower electronic states, 2 runs (108 to 111 atoms): 332 to 526 s each on 16 vCPUs (Intel Xeon).", "optB88-vdW single point on a slab, with a search for lower electronic states, 2 runs (108 to 111 atoms): 75 to 247 s each on 16 vCPUs (AMD EPYC, Intel Xeon).", "RPBE single point on a slab, with a search for lower electronic states, 2 runs (108 to 111 atoms): 58 to 180 s each on 16 vCPUs (AMD EPYC, Intel Xeon).", "rev-vdW-DF2 force constants of an adsorbate by finite differences in the DFT code (111 atoms): 406 s on 16 vCPUs (AMD EPYC)."]}